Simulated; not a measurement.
{"formula": "Sm", "space_group": "P6_3/mmc", "property": "electric field gradients and quadrupole couplings", "method": {"name": "r²SCAN", "program": "our DFT code", "known_error": "In our tests on 74 crystals, 83 quadrupole couplings of various elements lay typically 10% from the measured ones, and within 25% four times in five, though small ones can be far off."}, "notes": ["In our tests on five metals of lanthanides with 4f in the core, each relaxed in both codes, our DFT code's and VASP's gradients at atoms other than the lanthanide and Pt differed by up to a quarter, and small ones and their asymmetries by more.", "The remaining notes are on the crystal's structure and ground state.", "The measured crystal that matches it was made under high pressure, and may be only metastable at normal pressure.", "Sm is calculated as trivalent, with its 4f electrons held in the core, so their moment and levels are left out. Its PAW file is pslibrary's, regenerated with an added f projector that was set by agreement with VASP."], "values": {"sites": null}, "structure": {"cell": {"a": 3.651, "c": 11.729}, "sites": [["Sm", "2a", 0, 0, 0], ["Sm", "2c", "1/3", "2/3", 0.25]], "relaxed_in": "r²SCAN", "starting_structure": "a measured one from the Crystallography Open Database"}, "ground_state": {"method": "r²SCAN", "program": "our DFT code", "energy_above_hull_meV_per_atom": 0, "magnetic_order_without_4f_moments": "none"}, "notes_on_the_results": {"notes": ["The gradients are for atoms at rest. Vzz is the tensor's principal value of largest size, in 10²¹ V/m², and η its asymmetry. A site's number counts its element's sites in the structure's order.", "At Sm1, Vzz = +2.24 along c and η = 0.", "At Sm2, Vzz = +1.88 along c and η = 0.", "Nothing at Sm counts as a value, since the 4f electrons are frozen as a round shell, which leaves out their own gradient."]}, "run_times": {"this_property": ["Our DFT code, r²SCAN single point with electric field gradients (4 atoms, 9,610 k-points): 10 s on 16 vCPUs (AMD EPYC).", "Our DFT code, r²SCAN single point with electric field gradients (4 atoms, 3,388 k-points): 14 s on 4 vCPUs (AMD EPYC).", "Together these used 3.6 vCPU-minutes."]}}